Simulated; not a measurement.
{"material": "amorphous Hf₈₀Al₂₀ oxynitride with 50% N", "nominal_atomic_percent": {"Al": 7.94, "Hf": 31.75, "N": 30.16, "O": 30.16}, "how_its_cells_were_made": "The learned potential PET-MAD-S 1.6 cooled 6 melts of about 99 atoms (starting temperature 3900 to 4500 K) at 86 to 99 K/ps, with its pressure corrected to DFT's, to 45% of their starting temperature, and then to 300 K in a few ps. VASP, in r²SCAN+rVV10 without spin, then relaxed each glass's atoms and volume at 0 K. Springs kept the hot anions from pairing. So fast a quench leaves more disorder than a real glass has, and the composition may really crystallise or unmix.", "cell": "Number 2 of 6. One cell's values scatter about the glass's.", "atoms_in_the_cell": {"Al": 8, "Hf": 31, "N": 30, "O": 29}, "structure": {"method": "A learned potential's quench, last relaxed in r²SCAN+rVV10 by our DFT code.", "cubic_cell_side_angstrom": 10.678, "positions_angstrom": {"Al": [[6.89, 3.18, 3.37], [0.17, 0.27, 3.79], [7.85, 7.8, 4.42], [3.03, 7.13, 7.36], [6.14, 2.15, 6.45], [5.58, 0.12, 4.31], [0.41, 3.12, 4.55], [1.41, 8.03, 4.72]], "Hf": [[5.72, 3.3, 9.2], [0.76, 4.89, 7.41], [8.26, 0.38, 2.22], [5.84, 9.03, 1.41], [5.08, 1.4, 0.85], [3.12, 2.1, 3.12], [6.93, 5.15, 6.31], [7.97, 6.31, 1.73], [1.86, 5.01, 2.57], [8.83, 5.51, 9.32], [6.13, 9.4, 7.02], [3.79, 4.33, 5.59], [9.26, 7.81, 7.02], [2.64, 4.34, 10.27], [4.9, 4.61, 1.75], [1.38, 0.23, 0.9], [0.14, 2.31, 9.29], [2.96, 7.56, 1.48], [4.69, 7.35, 4.22], [8.33, 8.54, 9.99], [0.68, 10.18, 8.07], [5.74, 6.65, 9.45], [3.24, 1.72, 8.09], [10.59, 8.05, 1.89], [3.75, 9.28, 9.19], [8.77, 0.26, 5.91], [10.08, 5.85, 4.49], [0.95, 7.3, 9.69], [3.13, 10.21, 5.75], [7.93, 1.0, 9.55], [9.7, 3.29, 1.5]], "N": [[3.83, 6.0, 2.88], [3.92, 0.9, 4.58], [10.51, 4.34, 5.77], [5.19, 2.72, 2.69], [9.63, 7.12, 0.3], [1.25, 7.08, 3.18], [9.08, 7.36, 3.11], [5.23, 5.85, 5.55], [7.82, 8.9, 5.89], [2.03, 8.57, 8.22], [4.84, 4.96, 10.33], [4.3, 10.59, 7.65], [1.79, 6.01, 0.62], [10.56, 4.34, 3.03], [6.69, 2.24, 10.62], [4.03, 2.3, 9.86], [6.7, 0.61, 5.73], [7.78, 10.13, 0.42], [8.32, 6.31, 5.53], [4.57, 3.06, 7.05], [10.37, 6.36, 8.3], [7.72, 7.23, 8.46], [2.29, 3.58, 4.33], [3.06, 3.7, 1.53], [1.55, 0.72, 9.56], [6.28, 10.66, 2.61], [4.76, 7.84, 8.01], [8.34, 2.33, 2.67], [6.83, 7.37, 0.44], [1.6, 8.86, 0.57]], "O": [[4.31, 7.77, 10.66], [1.01, 1.49, 2.7], [9.65, 1.0, 8.15], [10.42, 10.1, 2.04], [4.17, 8.71, 2.62], [10.19, 9.61, 6.52], [2.97, 7.96, 5.57], [1.85, 0.69, 6.82], [0.23, 7.23, 5.75], [2.56, 5.56, 6.45], [5.07, 9.24, 5.18], [7.04, 2.18, 7.98], [2.37, 6.01, 8.79], [9.07, 10.4, 4.0], [7.39, 10.02, 8.48], [10.08, 8.89, 9.02], [9.75, 3.87, 8.56], [8.6, 4.68, 0.55], [0.74, 3.41, 0.21], [10.41, 1.53, 5.04], [6.85, 4.93, 8.4], [6.85, 4.86, 2.66], [1.77, 3.33, 8.38], [6.49, 7.65, 3.28], [6.82, 3.41, 5.23], [3.17, 0.73, 1.53], [1.38, 9.78, 4.46], [4.98, 10.21, 10.66], [9.59, 1.59, 0.14]]}}, "density": {"method": "The volume that VASP's r²SCAN+rVV10 gave after the learned potential's quench.", "known_error": "It was 4% from the measured density (root mean square) in 45 oxide glasses and dense films.", "g_per_cm3": 9.05}, "thermal_conductivity": {"method": "Calculated by the harmonic theory of Allen and Feldman, in r²SCAN+rVV10 without spin, by our plane-wave PAW DFT code. That relaxed the cell's atoms again at its volume, to 0.003 eV/Å, and found its force constants by perturbation theory, at 500 eV and Γ. They were interpolated to 4×4×4 wavevectors, with the long-ranged forces of the Born charges. A mode's diffusivity sums its couplings to the others by the heat flux, and we gave that sum's delta function a Gaussian's standard deviation of 1.2 meV, which is four spacings of the lower half of the modes. The modes have Bose–Einstein statistics, and the structure is frozen at every temperature. Anharmonicity, the long free paths of sound waves, any electrons' heat and a film's interfaces are left out.", "known_error": "It usually reads low, and it failed its check on films. For about 55 bulk oxide glasses at room temperature, it gave a median 0.8 of the measured value, and 0.65 to 1.1 for eight in ten. About a quarter of those were measured as diffusivities, which we multiplied by our own heat capacities. For 19 oxide and nitride films the median was 0.8 too, but that range was 0.5 to 1.6, and it predicted the changes between one laboratory's films no better than assuming none. In–Zn and In–Ga–Zn oxides read 0.45 to 0.75, and no oxide of Hf or Zr could be checked. Other temperatures are nearly unchecked, and the cold values can be much lower still, as Si₃N₄'s was at 100 K.", "at_300_k_w_per_m_k": 0.762, "along_x_y_and_z_at_300_k_w_per_m_k": [0.755, 0.803, 0.727], "by_temperature_w_per_m_k": {"100 K": 0.364, "150 K": 0.5, "200 K": 0.612, "250 K": 0.698, "300 K": 0.762, "400 K": 0.844, "500 K": 0.891, "600 K": 0.92}}, "dielectric_response": {"method": "Perturbation theory in r²SCAN+rVV10 by our DFT code, on a shifted 2×2×2 mesh, with the ions' part from the harmonic modes at Γ. One soft mode can dominate that part in a cell.", "known_error": "These weren't themselves checked against measurements. In 356 oxide cells both constants were a median 2% above those of a method in VASP, whose static constant erred by about 25% against measured oxides. That one was 1.6 to 1.8 times too high for five of nine films with much La or Zr, and only 0.4 to 0.6 of the four highest measured constants, those of Nb₂O₅, SrTa₂O₆, LaLuO₃ and a bismuth borate.", "electronic_dielectric_constant": 5.6, "static_dielectric_constant": 20.6, "mean_born_charges_e": {"Al": 3.01, "Hf": 4.74, "N": -3.18, "O": -2.6}}, "run_times": ["r²SCAN+rVV10 relaxation, perturbation theory with a field and Allen–Feldman sums in our DFT code (98 atoms): 739 s on 16 vCPUs (AMD EPYC)."]}